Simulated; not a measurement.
{"formula": "LaPt4Si12", "space_group": "Im-3", "property": "electric field gradients and quadrupole couplings", "method": {"name": "r²SCAN", "program": "dft", "known_error": "These runs use's own PAW data, which differ from the ground state's."}, "notes": ["The gradients are for atoms at rest. Vzz is the tensor's principal value of largest size.", "Spin–orbit coupling is left out, which can move the gradients at and beside Pt. In our tests it moved some heavy elements' by next to nothing, and Bi's in Bi₂Se₃ by over half.", "We haven't compared a gradient at Pt with measurement, so the known error doesn't cover it."], "caution": "Some of these results are doubtful; see the notes after them.", "values": {"sites": {"La": {"Vzz_1e21_V_per_m2": 0.0}, "Pt": {"Vzz_1e21_V_per_m2": 7.98, "asymmetry": 0.0, "Vzz_axis": "along ⟨111⟩"}, "Si": {"Vzz_1e21_V_per_m2": 2.31, "asymmetry": 0.98}}}, "structure": {"cell": {"a": 8.378}, "sites": [["La", "2a", 0, 0, 0], ["Pt", "8c", 0.25, 0.25, 0.25], ["Si", "24g", 0, 0.1489, 0.3588]], "relaxed_in": "r²SCAN", "starting_structure": "a calculated one from the Alexandria database"}, "ground_state": {"method": "r²SCAN", "program": "dft", "energy_above_hull_meV_per_atom": 45, "magnetic_order": "none"}, "notes_on_the_results": {"notes": ["Among the atoms of Pt, Vzz lies along 4 different directions.", "By Löwdin's projections in the DFT code, Pt's d orbitals hold 8.91 electrons, and dxy + dx²−y² − (dxz + dyz)/2 − dz² is −0.07, with z along the axis of Vzz. These counts move charge from anions to cations, so they compare only between sites with like neighbours, and to about 0.03 electron. A positive imbalance makes Vzz more positive, but uneven p orbitals, which aren't counted, often outweigh it.", "The gradient at Pt is what is left of large parts that cancel.", "At Si, a coarser mesh of k-points may change the gradient by up to a quarter, or by 0.04 × 10²¹ V/m² where it is small.", "Where the asymmetry is near 1, Vzz's sign and axis say little."]}, "run_times": {"this_property": ["r²SCAN single point with electric field gradients (17 atoms, 9×9×9 k-mesh): 22 s on 4 vCPUs (Intel Xeon).", "r²SCAN single point with electric field gradients on a coarser k-mesh as a check (17 atoms, 7×7×7 k-mesh): 29 s on 4 vCPUs (Intel Xeon).", "r²SCAN single point (17 atoms, 7×7×7 k-mesh): 17 s on 4 vCPUs (AMD EPYC).", "Together these used 4.5 vCPU-minutes."]}}